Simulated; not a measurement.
{"formula": "RbCr2SnO8", "space_group": "C2/m", "property": "plasma frequency and Fermi velocity", "method": {"name": "r²SCAN+U (U = 1 eV on Cr)", "program": "The DFT code and BoltzTraP2 26.3.1", "known_error": "In our tests on 28 metals, its plasma frequencies missed the measured ones by 13% in the median and were mostly too high, most of all in the magnets Fe and FeSn, at 1.7 and 2.6 times the measured."}, "notes": ["BoltzTraP2 interpolated the bands from 771 irreducible k-points. The sums over the Fermi surface are at 300 K, without spin–orbit coupling. The plasma frequency is Drude's, unscreened. All electrons are taken to have one mean free path λ, which isn't calculated. Correlations that make electrons heavier are left out.", "These figures depend on the U, and this method can leave a real Mott insulator metallic.", "These are the figures of the magnetic order that is given, and can change much with that order.", "The remaining notes are on the crystal's structure and ground state.", "r²SCAN+U can choose the wrong magnetic order, or give one to a crystal that really has none."], "caution": "Some of these results are doubtful; see the notes after them.", "values": {"plasma_frequency_eV": 0.78, "rms_fermi_velocity_1e5_m_per_s": 1.14, "resistivity_times_mean_free_path_1e-16_ohm_m2": 110, "lowest_plasma_frequency_eV": 0.19, "highest_plasma_frequency_eV": 1.08, "resistivity_times_mean_free_path_along_best_axis_1e-16_ohm_m2": 53.2, "resistivity_times_mean_free_path_along_worst_axis_1e-16_ohm_m2": 780, "spin_polarisation_of_current_percent": 100}, "structure": {"cell": {"a": 8.681, "b": 5.611, "c": 8.174, "beta": 96.79}, "sites": [["Rb", "2a", 0, 0, 0], ["Cr", "4i", 0.3827, 0, 0.7021], ["Sn", "2c", 0, 0, 0.5], ["O", "4i", 0.2361, 0, 0.5484], ["O", "4i", 0.3186, 0, 0.8772], ["O", "8j", 0.0102, 0.2513, 0.3183]], "relaxed_in": "r²SCAN+U (U = 1 eV on Cr)", "starting_structure": "a calculated one from the Alexandria database"}, "ground_state": {"method": "r²SCAN+U", "program": "dft", "energy_above_hull_meV_per_atom": 81, "magnetic_order": "ferromagnetic", "kind_of_order_is_decided_in_this_method": false}, "notes_on_the_results": {"notes": ["The plasma frequency is 1.08 eV along b, 0.80 along a and 0.19 normal to the ab plane, with a root mean square of 0.78.", "The resistivity times λ is 53.2 × 10⁻¹⁶ Ω m² along b, 138 along a and 780 normal to the ab plane, with a harmonic mean of 110.", "The mean plasma frequency is 0.78 eV for the majority spin and 0.00 eV for the minority spin, which add in squares. In these sums the two spins have 0.30 and 0.00 states per eV and atom. With one relaxation time, the current's spin polarisation is 100%, in favour of the majority spin.", "A plasma frequency under 0.2 eV may be mostly the k-mesh's noise.", "The remaining notes are on the crystal's structure and ground state.", "The magnetic order is undecided, since the lowest states are too close to rank with confidence.", "The ground state's Fermi level lies about 0.5 eV above a gap of about 1.9 eV, with 1 electron between them for every 12 atoms.", "The crystal comes out as a metal with its U, which suits insulators: a U favours moments, and an order of charges or orbitals that would open a gap can be missed."]}, "run_times": {"this_property": ["r²SCAN+U single point with band energies, 5 runs (12 atoms, 480 k-points, spin-polarised): from 18 s (bands at 299 k-points) to 61 s (bands at 320 k-points) on 16 vCPUs, summing to 3.3 min.", "BoltzTraP2, band interpolation and Boltzmann transport, 3 runs (12 atoms, 4 bands): from 3 s (115 irreducible k-points) to 4 s (771 irreducible k-points) on 4 vCPUs (Intel Xeon), summing to 10 s.", "Together these used 54 vCPU-minutes."]}}